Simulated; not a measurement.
{"formula": "La4CoC", "space_group": "P2/m", "property": "relaxed structure and formation energy", "method": {"name": "r²SCAN+rVV10", "program": "dft"}, "notes": ["A learned potential took the relaxation's first steps, and DFT finished it. No distortion of lower symmetry was looked for, except any that an order of spins or orbitals brings, so the crystal may be unstable against one.", "In our tests the cohesive energies of 22 transition metals missed by 0.4 eV per atom on average, and a compound carries its elements' errors in proportion.", "The states at the Fermi level are averaged over about 0.1 eV.", "A label such as La1 counts that element's sites, in the structure's order.", "Our list of phases has no other structure of this formula, so none was compared.", "r²SCAN puts the magnetic metals Cr, Fe and Co too low in energy beside many of their compounds, so one that has been made can seem unstable, most of all where that element is among its competing phases. In our tests, the formation energies of CoSb, Co₂P, Zr₂Co, HfCo₂, FeGe, FeSi and Cr₃Si lay about 0.1 to 0.2 eV per atom above measured ones, but those of Pt's alloys with Cr or Fe (CrPt₃, FePt, FePt₃ and Fe₃Pt) lay about as far below."], "structure": {"cell": {"a": 6.838, "b": 3.874, "c": 6.701, "beta": 101.06}, "sites": [["La", "2m", 0.2098, 0, 0.3537], ["La", "2n", 0.2335, 0.5, 0.8322], ["Co", "1a", 0, 0, 0], ["C", "1f", 0, 0.5, 0.5]], "relaxed_in": "r²SCAN+rVV10", "before_relaxation": {"source": "a calculated one from the Alexandria database", "space_group": "P2/m", "cell": {"a": 6.71, "b": 3.908, "c": 6.794, "beta": 95.31}, "sites": [["La", "2m", 0.2159, 0, 0.3498], ["La", "2n", 0.2224, 0.5, 0.8178], ["Co", "1a", 0, 0, 0], ["C", "1f", 0, 0.5, 0.5]]}}, "values": {"formation_energy_eV_per_atom": null, "energy_above_hull_meV_per_atom": 86, "cohesive_energy_eV_per_atom": 4.98, "band_gap_eV": 0.0, "states_at_fermi_level_per_eV_per_atom": 0.54, "unenhanced_sommerfeld_coefficient_mJ_per_K2_per_mol_of_atoms": 1.27, "density_g_per_cm3": 5.97, "volume_Å3_per_atom": 29.04, "magnetic_order": "antiferromagnetic", "kind_of_order_is_decided_in_this_method": true, "net_moment_μB_per_formula_unit": 0.0, "dimensions_of_bonding": 3, "is_polar": false, "nearest_neighbours_Å": {"La–C": 2.48, "La–Co": 2.52}, "neighbours": {"La1": "1 Co at 2.52 Å, 2 C at 2.70 Å and 10 La at 3.61 to 4.08 Å", "La2": "1 C at 2.48 Å, 2 Co at 2.87 Å and 9 La at 3.61 to 4.03 Å", "Co": "6 La (2 at 2.52 and 4 at 2.87 Å, the nearest two 180° apart) [octahedron, uneven bonds, angles 84 to 96°]", "C": "6 La (2 at 2.48 and 4 at 2.70 Å) [CLa₆ octahedron]"}, "shortest_distances_of_other_pairs_Å": {"Co–Co": 3.87}, "lowest_mixture_of_other_formulas": [{"formula": "La4Co", "space_group": "I4_1/amd", "share_of_atoms": 0.648, "formation_energy_eV_per_atom": null, "structure_is_from": "Alexandria"}, {"formula": "La3CoC4", "space_group": "C2/m", "share_of_atoms": 0.296, "formation_energy_eV_per_atom": -0.33, "structure_is_from": "OQMD"}, {"formula": "La2C", "space_group": "R-3m", "share_of_atoms": 0.056, "formation_energy_eV_per_atom": -0.22, "structure_is_by_analogy": true}], "energy_above_that_mixture_meV_per_atom": 86}, "notes_on_the_results": {"notes": ["The hull is built from a list of measured and predicted phases of these elements, in the same method. Most of those were relaxed by a learned potential and then loosely by DFT, which in a few left the potential's cell as it was. Unlike the crystal, the competing phases and elements weren't searched for opposed orders of spins that no one atom holds, which could lower some of them.", "The crystal's strongest bonds, judged by their lengths, formed layers before its relaxation, and now form a three-dimensional network. A bond that joins them, La–La, has shortened from 4.28 to 3.90 Å.", "The formation energy is relative to double hcp La, ferromagnetic fcc Co (lower in r²SCAN+rVV10 than its usual form) and graphite.", "Each spin is spread over several atoms or lies between them. The spin density's absolute value adds up to 1.52 μB per formula unit, and the moments within atomic spheres, without their signs, to 0.25. The state that counts as parallel spins has a net moment of 0.03 μB per formula unit, though part of that state's own spin density is opposed, so that its absolute value adds up to 0.71. DFT often gives a metal weak moments that the real one lacks, so this one's may not be real."], "on_the_method": {"known_error": "On compounds with a large volume per atom in our tests, it missed measured formation enthalpies by 0.06 eV per atom and volumes by 1.7% on average. Its competing phases and elements may have used any of our builds. Put on one zero, their energies agreed within 0.13 meV per atom in nine of ten, but about one magnetic run in fifty ended in another state."}}, "run_times": {"relaxation_and_ground_state": ["The learned potential PET-OMat, first guess at the structure, which DFT may not use (6 atoms): 9 s on 4 vCPUs (AMD EPYC).", "r²SCAN+rVV10 single point, 2 runs (6 atoms): 11 s (252 k-points, light settings) and 23 s (54 k-points, spin-polarised) on 4 vCPUs (AMD EPYC).", "r²SCAN+rVV10 single point, 9 runs: from 11 s (6 atoms, 504 k-points) to 42 s (6 atoms, 504 k-points, spin-polarised) on 16 vCPUs (AMD EPYC), summing to 3.0 min.", "r²SCAN+rVV10 relaxation, 2 runs (6 atoms, spin-polarised): 44 s (210 k-points, 5 steps) and 94 s (216 k-points, 11 steps) on 16 vCPUs (AMD EPYC).", "r²SCAN+rVV10 single point, 10 runs (spin-polarised): from 43 s (6 atoms, 80 k-points, light settings) to 7.4 min (12 atoms, 252 k-points) on 4 vCPUs (Intel Xeon), summing to 26 min.", "r²SCAN+rVV10 relaxation (12 atoms, 120 k-points, spin-polarised, 5 steps): 40 s on 16 vCPUs (Intel Xeon).", "r²SCAN+rVV10 single point with band energies (12 atoms, 252 k-points, bands at 195 k-points, spin-polarised): 2.4 min on 16 vCPUs (Intel Xeon).", "Together these used 4.0 vCPU-hours."]}}